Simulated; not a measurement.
{"formula": "Sc5Mg2Co2", "space_group": "Cmce", "property": "orbital make-up of the electronic states", "method": {"name": "r²SCAN, with Löwdin's projections of the states", "program": "our DFT code", "known_error": "In our tests on 61 crystals, our DFT code and VASP agreed within 0.05 eV on a centre and 1 point on a share nine times in ten, but another choice of orbitals often changes a share by 10 to 60% of itself, and typically moves a centre by 0.1 eV, or by 0.3 for an early metal's d and 0.7 for a metal's p."}, "notes": ["Our DFT code projects the states on free atoms' orbitals, made orthogonal by Löwdin's method, and our own script averages over energy, so counts and shares are approximate.", "A shell's centre is the mean energy of the middle 80% of its filled states, over all its element's atoms, and its marks are the means around their 10% and 90% points. Its count includes its share of the bonds, so a formally empty shell has one too.", "Energies are from the Fermi level, and states are counted down to −12 eV, or −17 for Sc 3d. A shell may have gaps between its marks, so its centre is a mean and needn't be a level. Weight in a distant band can pull a mark far out, and the centre too.", "Densities of states are of both spins, and are converged to about 5%, except beside narrow peaks and in dips. Those at the Fermi level are averaged over about 0.1 eV, so beside a steep edge they take in its tail.", "The rest of the states lies in shells that aren't named, such as most elements' outer s, or in no orbital, as between the atoms. Most metals' empty p shells aren't projected on, so their neighbours' counts and shares take in part of that weight.", "The d shell of Sc is wide enough to take in part of the neighbours' states, so its weight in the filled states and at the Fermi level can be too high.", "The remaining notes are on the crystal's structure and ground state.", "r²SCAN puts the magnetic metals Cr, Fe and Co too low in energy beside many of their compounds, so one that has been made can seem unstable, most of all where that element is among its competing phases."], "caution": "The crystal's structure or ground state is in some doubt; see the notes after the results.", "structure": {"cell": {"a": 16.601, "b": 6.755, "c": 6.718}, "sites": [["Sc", "4a", 0, 0, 0], ["Sc", "16g", 0.1096, 0.1949, 0.3094], ["Mg", "8d", 0.2348, 0, 0], ["Co", "8f", 0, 0.1143, 0.6114]], "relaxed_in": "r²SCAN", "starting_structure": "a calculated one from the Alexandria database"}, "values": {"filled_shells": {"Sc 3d": {"electrons_per_atom": 1.9, "centre_eV": -1.47, "lower_mark_eV": -3.0, "upper_mark_eV": -0.3}, "Co 3d": {"electrons_per_atom": 8.0, "centre_eV": -1.95, "lower_mark_eV": -3.0, "upper_mark_eV": -0.9}}, "states_at_the_fermi_level_per_eV_per_atom": 0.76, "mean_states_per_eV_per_atom_in_ranges_from_the_fermi_level": {"−1.5 to 0 eV": 0.93, "−0.3 to 0 eV": 0.72, "0 to 0.3 eV": 0.8, "0 to 1.5 eV": 1.21}, "shares_at_the_fermi_level_percent": {"Sc 3d": 59, "Co 3d": 15, "the rest": 25}, "states_at_the_fermi_level_per_eV_per_atom_of_its_element": {"Sc 3d": 0.8, "Co 3d": 0.52}}, "ground_state": {"method": "r²SCAN", "program": "our DFT code", "energy_above_hull_meV_per_atom": 129, "magnetic_order": "antiferromagnetic", "kind_of_order_is_decided_in_this_method": false}, "notes_on_the_results": {"notes": ["Within 1.5 eV of the Fermi level the density of states, per eV and atom and averaged over about 0.1 eV, is highest (1.72) at +0.85 eV. Within 1.5 eV of the Fermi level it is lowest (0.71) at −0.15 eV.", "The remaining notes are on the crystal's structure and ground state.", "The magnetic order is undecided, since the lowest states are too close to rank with confidence. DFT often gives a metal weak moments that the real one lacks, so this one's may not be real."]}, "run_times": {"this_property": ["Our DFT code, r²SCAN single point with density of states (36 atoms, 80 k-points, 392-point k-mesh for the density of states, spin-polarised): 13 min on 16 vCPUs (AMD EPYC)."]}}